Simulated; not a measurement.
{"formula": "SrCdBi2", "space_group": "I4/mmm", "property": "optical response and colour of a metal", "method": {"name": "r²SCAN+rVV10", "program": "dft", "known_error": "In our tests on 21 metals, its reflectance near 633 nm missed the measured one by 4 percentage points in the median, but by 19 to 28 in copper, TiN and AuAl₂, and in an earlier test by 38 in VN."}, "notes": ["The spectrum is that of independent particles, without local fields or spin–orbit coupling. The free electrons' damping isn't calculated, but taken as 0.1 eV. The transitions between bands are smeared by 0.1 eV, and their lifetimes, which would smooth peaks and dips, are left out.", "A reflectance is a flat surface's at normal incidence, and the colour is that of its mirror reflection in daylight. They and ε are means over polarisations. The film is free-standing and has that mean ε, and the sunlight is AM1.5G. The sphere is far smaller than the wavelength, and a value for a range is a mean over photon energy.", "The lowest plasmon is taken as the first energy at which ε₁ rises through zero with an ε₂ under 2, or under 5 if that zero is sharp. The strongest peak of energy loss can lie far higher. Over 8 eV ε₁ often grazes zero, so the plasmon can be many eV wide, and another zero could have counted. Its energy hasn't been tested against measurement."], "structure": {"cell": {"a": 4.614, "c": 23.257}, "sites": [["Sr", "4e", 0, 0, 0.1143], ["Cd", "4d", 0, 0.5, 0.25], ["Bi", "4c", 0, 0.5, 0], ["Bi", "4e", 0, 0, 0.3347]], "relaxed_in": "r²SCAN+rVV10", "starting_structure": "a calculated one from the Materials Project"}, "values": {"unscreened_plasma_energy_of_free_electrons_eV": 4.3, "least_unscreened_plasma_energy_over_polarisations_eV": 0.85, "polarisation_of_plasmon_and_onset": "across c", "lowest_plasmon_eV": 11.96, "interband_onset_eV": null, "reflectance_percent": {"450 nm": 56, "550 nm": 44, "633 nm": 41, "650 nm": 39}, "permittivity_at_633_nm": {"ε1": 14, "ε2": 12}, "interband_ε2": {"0.5 eV": 8.7, "0.75 eV": 8.7, "1 eV": 5.7, "1.25 eV": 5.2, "1.5 eV": 6.0, "2 eV": 13, "3 eV": 17, "5 eV": 6.3}, "colour_CIELAB": {"L*": 73, "a*": 0, "b*": -11, "C*": 11}, "sunlight_absorbed_by_an_opaque_piece_percent": 49, "daylight_through_a_10_nm_film_percent": 25, "width_of_hyperbolic_range_eV": 1.02, "absorption_of_a_small_sphere_in_water_um2_per_um3": {"400 to 700 nm": 10, "700 to 1350 nm": 9.3}, "mean_interband_ε2_from_800_to_2500_nm": 6.3}, "ground_state": {"method": "r²SCAN+rVV10", "program": "dft", "energy_above_hull_meV_per_atom": 0, "magnetic_order": "none"}, "notes_on_the_results": {"notes": ["The free electrons' plasma energy is 4.30 eV (5.2 across c and 0.8 along c). The plasmon is given for light polarised across c, where the crystal conducts best. That polarisation's ε₁ first rises through zero at 1.51 eV, but with an ε₂ of 5.4 that is too damped to count as a plasmon. The lowest zero that is sharp, or has little loss, is the plasmon at 11.96 eV.", "Up to 8 eV, the mean ε₂ of the transitions between bands has a local peak of 25 at 2.7 eV. For light polarised across c, the ε₂ of the transitions between bands is already over 1 at 0.3 eV, the lowest energy that is looked at, so no onset is given. A clear window, in which it stays under 1 just above the plasmon, is looked for only where the plasmon lies under 5 eV.", "At 633 nm, by axis, ε is 9.1 + 9.7i across c and 24 + 17i along c. Depending on the polarisation, it reflects 36% across c and 49% along c, a contrast of 13 points.", "Between 0.5 and 5 eV, a small sphere of it in water absorbs with its most prominent peak at 1.41 eV, where its cross-section for each volume is 19 μm² per μm³ and ε is −3.0 + 5.4i for the polarisation that absorbs most. By 5 eV that cross-section has risen further, to 77. The sphere's plasmon needs ε₁ near −3.5 and a small ε₂.", "From 0.3 eV, the lowest energy that is looked at, to 1.32 eV the crystal is hyperbolic: ε₁ is negative for one polarisation and positive for another, and in both larger in size than ε₂. The loss matters least at 0.56 eV, where ε is −87 + 24i across c and 16 + 2.8i along c. Its upper end is set by the negative ε₁, and just beyond it ε is −5.6 + 5.7i across c."]}, "run_times": {"this_property": ["r²SCAN+rVV10 single point with independent-particle optics (8 atoms, 256 k-points, 77 empty bands): 19 min on 4 vCPUs (AMD EPYC)."]}}